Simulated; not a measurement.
{"formula": "C12H12N2O4S2", "space_group": "C2/c", "property": "effective masses", "method": {"name": "r²SCAN+rVV10 without spin–orbit coupling or phonons, as the bare bands' conductivity masses, averaged over each edge's carriers at 300 K", "program": "The DFT code and BoltzTraP2 26.3.1"}, "notes": ["A carrier's mass is the harmonic mean over directions.", "The distance to the next band is the least at one k-point, among the states within 0.1 eV of the edge.", "A density-of-states mass gives the effective density of states at 300 K, and can lie under the conductivity mass where a band isn't parabolic.", "The remaining notes are on the crystal's structure and ground state.", "In a crystal of molecules, the gap in r²SCAN+rVV10 was typically 35 to 45% narrower than by G₀W₀ in our tests."], "values": {"electron_mass_mₑ": 4.2, "electron_masses_by_direction_mₑ": {"along b": 2.4, "normal to the ab plane": 3.9, "along a": 31}, "electron_density_of_states_mass_mₑ": 5.5, "effective_density_of_conduction_states_at_300_K_per_cm3": 3.2e+20, "conduction_bottom_at": "Γ", "distance_to_the_next_conduction_band_eV": 0.0, "hole_mass_mₑ": 13, "hole_masses_by_direction_mₑ": {"along b": 9.4, "at 2° from c": 11, "at 2° from the normal to the bc plane": 31}, "hole_density_of_states_mass_mₑ": 7.6, "effective_density_of_valence_states_at_300_K_per_cm3": 5.2e+20, "valence_top_at": "Γ", "distance_to_the_next_valence_band_eV": 0.0}, "structure": {"cell": {"a": 18.848, "b": 8.288, "c": 8.497, "beta": 97.09}, "sites": [["C", "4e", 0, 0.075, 0.25], ["C", "4e", 0, 0.4121, 0.25], ["C", "8f", 0.0392, 0.1591, 0.3724], ["C", "8f", 0.0418, 0.3275, 0.3694], ["C", "8f", 0.0884, 0.4086, 0.5002], ["C", "8f", 0.1536, 0.3324, 0.0588], ["C", "8f", 0.2234, 0.2924, 0.3066], ["H", "4e", 0, 0.5426, 0.25], ["H", "4e", 0, 0.9442, 0.25], ["H", "8f", 0.0694, 0.0958, 0.47], ["H", "8f", 0.1047, 0.4057, 0.8459], ["H", "8f", 0.1898, 0.1921, 0.3357], ["H", "8f", 0.2296, 0.2531, 0.7416], ["H", "8f", 0.2388, 0.3703, 0.4079], ["O", "8f", 0.1009, 0.3445, 0.6305], ["O", "8f", 0.183, 0.3967, 0.1931], ["N", "8f", 0.1144, 0.4426, 0.9614], ["S", "8f", 0.1607, 0.1436, 1.0028]], "relaxed_in": "r²SCAN+rVV10", "starting_structure": "a measured one from the Crystallography Open Database"}, "ground_state": {"method": "r²SCAN+rVV10", "program": "dft", "energy_above_hull_meV_per_atom": 234, "magnetic_order": "none"}, "notes_on_the_results": {"on_the_method": {"known_error": "We have no test on crystals of molecules or on bands as narrow as its electrons' and holes', whose masses depend strongly on the functional, and whose real carriers often hop as small polarons."}}, "run_times": {"this_property": ["r²SCAN+rVV10 single point with band energies, 6 runs (64 atoms, 18 k-points): from 7 s (bands at 1 k-point) to 52 s (bands at 320 k-points) on 16 vCPUs, summing to 3.0 min.", "BoltzTraP2, band interpolation and Boltzmann transport (64 atoms, 8 bands, 225 irreducible k-points): 3 s on 4 vCPUs (Intel Xeon).", "Together these used 48 vCPU-minutes."]}}